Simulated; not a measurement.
{"formula": "SrPb3Sn2Se6", "space_group": "C2/m", "property": "Mössbauer parameters", "of": {"nucleus": "119Sn"}, "method": {"name": "r²SCAN+rVV10", "program": "dft", "known_error": "In our tests its isomer shifts missed 27 measured ones by 0.12 mm/s on average, and its splittings were typically a quarter off, and too large for tin(II)."}, "notes": ["The parameters are for atoms at rest. Velocities are for the γ ray of 23.87 keV. The splitting has the sign of eQVzz, for the excited level's tabulated quadrupole moment Q of −132 mb (Stone, IAEA, INDC(NDS)-0833, 2021).", "The isomer shift is against CaSnO₃ or SnO₂, from the density at the nucleus by a straight line that is fitted to the measured shifts of 27 sites. How well it ranks similar crystals hasn't been tested.", "Spin–orbit coupling is left out, which can move the gradients at and beside Pb and Sn. In our tests it moved some heavy elements' by next to nothing, and Bi's in Bi₂Se₃ by over half.", "Where the asymmetry is near 1, the signs and Vzz's axis say little.", "The remaining notes are on the crystal's structure and ground state.", "The ground state's two gaps alone don't show whether spin–orbit coupling has inverted the bands.", "Without spin–orbit coupling, the gap in r²SCAN+rVV10 of a compound of Pb, Bi or Po can be far wider than the real one, as it is in PbTe and Bi₂Te₃.", "With spin–orbit coupling a gap in r²SCAN+rVV10 is usually too narrow, unless the bands are inverted, so it needn't be nearer the real one than the gap without."], "structure": {"cell": {"a": 18.848, "b": 4.319, "c": 8.65, "beta": 103.17}, "sites": [["Sr", "2a", 0, 0, 0], ["Pb", "2c", 0, 0, 0.5], ["Pb", "4i", 0.3337, 0, 0.1677], ["Sn", "4i", 0.3324, 0, 0.6658], ["Se", "4i", 0.1678, 0, 0.0899], ["Se", "4i", 0.1689, 0, 0.5792], ["Se", "4i", 0.4973, 0, 0.748]], "relaxed_in": "r²SCAN+rVV10", "starting_structure": "a calculated one from the Alexandria database"}, "values": {"sites": {"Sn": {"isomer_shift_mm_per_s": 3.78, "quadrupole_splitting_mm_per_s": 0.03, "Vzz_1e21_V_per_m2": -0.28, "asymmetry": 0.93, "Vzz_axis": "along a"}}}, "ground_state": {"method": "r²SCAN+rVV10", "program": "dft", "energy_above_hull_meV_per_atom": 28, "magnetic_order": "none"}, "notes_on_the_results": {"notes": ["By Löwdin's projections, Sn's valence shell holds 1.89 s and 1.68 p electrons, of which the p orbital along the axis of Vzz holds 0.56 electrons, and the two across it 0.56 each on average. These counts move charge from anions to cations, so they compare only between sites with like neighbours, and to about 0.03 electron. In our tests an imbalance of under 0.2 electron followed the gradient poorly. In a few test crystals an s electron was worth about +3.6 mm/s of shift, and a p electron −0.4."]}, "run_times": {"this_property": ["r²SCAN+rVV10 single point with electric field gradients (12 atoms, 135 k-points): 17 s on 16 vCPUs (Intel Xeon).", "r²SCAN+rVV10 single point (12 atoms, 135 k-points): 21 s on 16 vCPUs (Intel Xeon).", "Together these used 10 vCPU-minutes."]}}